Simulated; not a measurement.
{"property": "charge levels of a point defect", "host": "tetragonal SrTiO₃", "formula": "SrTiO3", "space_group": "I4/mcm", "defect": "La on a site of Sr", "symbol": "La_Sr", "method": "The defects' values and the gaps are calculated by DFT, and not measured. The main ones are the hybrid HSE06's, with r²SCAN's beside them where those were obtained. The program is the DFT code, a plane-wave PAW code, at 420 eV, with one mean-value k-point in each supercell. In every functional the cell is held at r²SCAN's lattice, and the host's sites and the distances between them are r²SCAN's. At each charge r²SCAN relaxed many starts in the small cell (sites, bonds made or broken, spins and random moves), and the best of those in the main cell. HSE06 then relaxed the best few at the charges that might be stable, with further starts where a carrier might settle on one atom. Charged cells have Kumagai and Oba's correction (Phys. Rev. B 89, 195205), by our own code, with the static permittivity. Band edges are the perfect crystal's in the same functional, a hybrid's from a coarse mesh plus r²SCAN's change to a fine one, and they aren't shifted to the measured gap. As a check of the size, r²SCAN's lowest structures were relaxed again in the large cell. There is no spin–orbit coupling, dispersion term or vibrational energy. Each run's spin is collinear and fixed. Open shells with no net spin were tried only on dangling bonds in a covalent crystal, or where some moments had turned over by themselves. Holes on separate anions were mostly tried only with parallel spins, so their net spin is undecided.", "known_error": "Against 60 measured levels of pairs, most of them in Si and none a deep one in an oxide, this method's HSE06 missed by 0.09 eV on average and by at most 0.42, so close levels or spins may be in the wrong order, and 14 of the 60 came out metastable or at or beyond a band's edge. Against 18 measured binding energies HSE06 missed by 0.21 eV on average and by at most 0.74, nearly always binding too strongly. Other functionals' values weren't checked against measurements. Levels in wide-gap oxides and nitrides are probably less sure, since they move with the share of exact exchange. The large cell moved about 95% of r²SCAN's levels and bindings by 0.09 eV or less, though it tends to move a layered host's further. Searching 61 defects again, with three times the random moves, found a lower state in HSE06 for 5 of them, by 0.2 to 0.5 eV, and at 7 of 183 stable charges.", "definitions": "Each charge has the lowest sites, shape and spin that were found for it, so a level may join states on unlike sites. Levels are thermodynamic. Stable charges, structures and unlabelled values are HSE06's. A level at or just beyond an edge is of a localised state, and may lie inside the real gap, above all where HSE06's is too narrow. Another functional's values are for the same charges, from its own valence band, and may lie outside its own gap. They're left out where no such state was obtained in it, or its lowest isn't counted. A state isn't counted if a carrier has over 30% of its weight spread on the far half of the atoms, so shallow, hydrogen-like levels are missing, and such a donor or acceptor shows as charged across the gap. Nor is one in which the host breaks down at an extreme charge, by joining its anions with more holes than the parts bring or by further atoms leaving their sites, though most that have a milder charge's shape do count, as do most pairs with v_O at +2. Such states weren't searched in full. A state's energy is its cell's less the perfect cell's, with its electrons exchanged at the valence band's top and no reservoir for its atoms. Its nearest atoms are in Å from its middle. An atom's moment is the spin in its share of the cell, which can be a neighbour's dangling bond's. A small v is a vacancy.", "notes_with_values_in_HSE06_unless_they_name_another_method": ["Some of these results are doubtful; see the notes after them."], "band_gap_eV": {"HSE06": 3.39, "r2SCAN": 2.31}, "stable_charges_in_HSE06": [1], "charge_transition_levels": [], "states": [{"method": "HSE06", "charge": 1, "stable_for_fermi_levels_eV": [0.0, 3.39], "net_spin_μB": 0, "structure": "One La lies on a 12-fold site of Sr, with 12 O at 2.56 to 2.88 Å.", "energy_eV": {"HSE06": -2712.22}, "of_which_Kumagai_Oba_correction_eV": 0.123, "nearest_atoms": ["La 0.00 0.00 0.00", "O 1.27 -1.37 1.74", "O 1.27 1.18 -1.91", "O -2.59 -0.08 -0.09", "O -1.29 1.19 1.92", "O 1.41 1.32 1.75", "O -0.12 2.60 -0.09", "O -0.11 -2.82 -0.09", "O -1.30 -1.39 -2.09", "O 2.83 -0.09 -0.09", "O -1.43 -1.52 1.92", "O 1.42 -1.52 -1.94", "O -1.44 1.34 -2.11", "Ti 0.00 2.76 1.96", "Ti 2.77 -0.01 1.96", "Ti -2.78 -0.02 1.96", "Ti -2.76 0.00 -1.98", "Ti 0.00 2.77 -1.98", "Ti 0.00 -2.77 -1.97", "Ti 2.78 -0.01 -1.97", "Ti -0.01 -2.78 1.96"]}], "search": {"charges_tried": [-1, 0, 1], "r2SCAN_relaxations_in_the_small_cell": 115, "r2SCAN_relaxations_in_the_main_cell": 4, "HSE06_relaxations": 5}, "host_crystal": {"lattice": "relaxed in r²SCAN", "primitive_cell_Å": ["-5.5180 0.0000 0.0000", "0.0000 -5.5180 0.0000", "2.7590 2.7590 3.9136"], "atoms_Å": ["Sr 0.0000 -2.7590 1.9568", "Sr -2.7590 0.0000 1.9568", "Ti 0.0000 0.0000 0.0000", "Ti -2.7590 -2.7590 0.0000", "O 0.0001 -0.0001 1.9568", "O -2.7591 -2.7589 1.9568", "O -1.4723 1.2867 3.9136", "O -1.2866 -4.0456 0.0000", "O -4.0456 -4.2313 0.0000", "O -1.4724 -1.2866 0.0000"], "static_permittivity_in_r2SCAN_xx_yy_zz": ["taken as 300, since a polar vibration is very soft", "taken as 300, since a polar vibration is very soft", "taken as 300, since a polar vibration is very soft"], "supercells": {"small": {"atoms": 70, "nearest_image_Å": 9.6}, "main": {"atoms": 130, "nearest_image_Å": 12.3, "matrix": [[-2, 1, 0], [-1, -1, 1], [2, 1, 3]], "k_point": [0.23, -0.23, -0.292]}, "large": {"atoms": 270, "nearest_image_Å": 16.6}}}, "notes_on_the_results": {"notes_with_values_in_HSE06_unless_they_name_another_method": ["This host has a very soft polar vibration, so its defects' energies depend more than most on the cell and the lattice.", "In HSE06 the host traps a hole by itself, 0.29 eV from the band's edge, so a further one that a defect holds no more than 0.05 eV deeper isn't counted."]}, "run_times": ["search of many r²SCAN relaxations, four at a time, in the small cell, 3 runs (70 atoms): 355 to 821 s each on 16 vCPUs (AMD EPYC).", "r²SCAN relaxation, in the main cell, 5 runs: 41 to 118 s each on 8 vCPUs (AMD EPYC).", "HSE06 band edges, in the primitive cell (10 atoms): 23 s on 32 vCPUs (AMD EPYC).", "r²SCAN band edges, in the primitive cell, 2 runs (10 atoms): 7 to 30 s each on 32 vCPUs (AMD EPYC).", "HSE06 relaxation, in the main cell, 6 runs: 6 to 29 s each on one H100.", "HSE06 relaxation, in the main cell, which ended unfinished: 37 s on one H100.", "r²SCAN relaxation, in the large cell, 2 runs: 4 to 8 s each on one H100."]}